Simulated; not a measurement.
{"formula": "LaFe4Sb12", "space_group": "Im-3", "property": "formation and cohesive energy", "units": {"formation energy": "eV per atom", "cohesive energy": "eV per atom"}, "notes": ["These energies are for 0 K, without zero-point motion, and without spin–orbit coupling unless their method names it.", "The starting structure is a calculated one from the Materials Project, with 17 atoms in the primitive cell.", "Each ground state has the lowest of a few collinear magnetic orders, which needn't be the real crystal's.", "A method without structure_from relaxed the crystal itself. Its time sums all of its runs on this crystal, with any search of magnetic orders. A method with structure_from starts from that ground state, whose runs its time leaves out, and so does one with relaxed_again_from, which then relaxes the crystal by its own method. Runs on elements and free atoms, which many crystals share, are mostly left out too. Machines differ, so like runs' times can differ severalfold. K-points are counted before symmetry."], "calculated": {"the local density approximation": [{"method": "LDA", "program": "our DFT code", "notes": ["Its PAW files were made for PBE, and in tests two programs' LDA formation energies typically differed by 0.01 eV per atom, and by 0.02 in oxides."], "values": {"formation energy": -0.285}, "magnetic_order": "none", "vCPU_hours": 1.7, "longest_run": "Our DFT code, LDA single point (17 atoms, 5×5×5 k-mesh, spin-polarised, light settings): 3.5 min on 16 vCPUs (AMD EPYC)"}], "GGAs": [{"method": "AM05", "program": "VASP 6.6.1", "values": {"formation energy": -0.275}, "magnetic_order": "ferromagnetic, undecided", "notes_on_the_results": {"notes": ["Its formation energy is from double hcp La (space group P6_3/mmc), hcp Fe (space group P6_3/mmc, antiferromagnetic in AM05, unlike the real metal; AM05 puts this form 46 meV per atom lower than bcc Fe) and rhombohedral Sb (space group R-3m)."]}}, {"method": "BLYP", "program": "our DFT code", "values": {"formation energy": -0.062}, "magnetic_order": "ferromagnetic, undecided", "vCPU_hours": 1.4, "longest_run": "Our DFT code, BLYP relaxation (34 atoms, 54 k-points, spin-polarised, 8 steps): 48 s on 16 vCPUs (AMD EPYC)"}, {"method": "PBE", "program": "our DFT code", "values": {"formation energy": -0.214}, "magnetic_order": "ferromagnetic", "vCPU_hours": 4.2, "longest_run": "Our DFT code, PBE single point (17 atoms, 5×5×5 k-mesh, spin-polarised, light settings): 5.4 min on 16 vCPUs (Intel Xeon)"}, {"method": "PBEsol", "program": "our DFT code", "values": {"formation energy": -0.277}, "magnetic_order": "ferromagnetic, undecided", "vCPU_hours": 1.0, "longest_run": "Our DFT code, PBEsol single point with band energies (17 atoms, 256 k-points, bands at 43 k-points, spin-polarised): 31 s on 16 vCPUs (Intel Xeon)", "notes_on_the_results": {"notes": ["Its formation energy is from double hcp La (space group P6_3/mmc), hcp Fe (space group P6_3/mmc, antiferromagnetic in PBEsol, unlike the real metal; PBEsol puts this form 37 meV per atom lower than bcc Fe) and rhombohedral Sb (space group R-3m)."]}}, {"method": "revPBE", "program": "our DFT code", "values": {"formation energy": -0.186}, "magnetic_order": "ferromagnetic", "vCPU_hours": 3.9, "longest_run": "Our DFT code, revPBE single point (17 atoms, 5×5×5 k-mesh, spin-polarised, light settings): 3.7 min on 16 vCPUs (AMD EPYC)"}, {"method": "RPBE", "program": "our DFT code", "values": {"formation energy": -0.176}, "magnetic_order": "ferromagnetic, undecided", "vCPU_hours": 3.4, "longest_run": "Our DFT code, RPBE single point (17 atoms, 5×5×5 k-mesh, spin-polarised, light settings): 3.0 min on 16 vCPUs (AMD EPYC)"}], "GGAs with dispersion forces": [{"method": "BEEF-vdW", "program": "VASP 6.6.1", "values": {"formation energy": -0.139}, "magnetic_order": "ferromagnetic, undecided"}, {"method": "optB88-vdW", "program": "VASP 6.6.1", "values": {"formation energy": -0.202}, "magnetic_order": "ferromagnetic, undecided"}, {"method": "PBE+D3", "program": "our DFT code", "values": {"formation energy": -0.287}, "magnetic_order": "ferromagnetic", "vCPU_hours": 1.3, "longest_run": "Our DFT code, PBE+D3 single point (17 atoms, 5×5×5 k-mesh, spin-polarised, light settings): 41 s on 16 vCPUs (Intel Xeon)"}, {"method": "rev-vdW-DF2", "program": "VASP 6.6.1", "values": {"formation energy": -0.23}, "magnetic_order": "ferromagnetic, undecided"}, {"method": "revPBE+D3", "program": "our DFT code", "values": {"formation energy": -0.316}, "magnetic_order": "ferromagnetic", "vCPU_hours": 1.6, "longest_run": "Our DFT code, revPBE+D3 single point (17 atoms, 5×5×5 k-mesh, spin-polarised, light settings): 2.1 min on 16 vCPUs (Intel Xeon)"}, {"method": "rVV10", "program": "VASP 6.6.1", "values": {"formation energy": -0.145}, "magnetic_order": "ferromagnetic"}, {"method": "vdW-DF-cx", "program": "VASP 6.6.1", "values": {"formation energy": -0.262}, "magnetic_order": "ferromagnetic, undecided"}, {"method": "vdW-DF2", "program": "VASP 6.6.1", "values": {"formation energy": -0.024}, "magnetic_order": "ferromagnetic, undecided"}, {"method": "vdW-DF3-opt2", "program": "VASP 6.6.1", "values": {"formation energy": -0.236}, "magnetic_order": "ferromagnetic, undecided"}], "meta-GGAs": [{"method": "LAK", "program": "VASP 6.6.1", "values": {"formation energy": 0.043}, "magnetic_order": "antiferromagnetic", "notes_on_the_results": {"notes": ["Its formation energy is from double hcp La (space group P6_3/mmc, antiferromagnetic in LAK, unlike the real metal), ferromagnetic bcc Fe (space group Im-3m) and rhombohedral Sb (space group R-3m)."]}}, {"method": "r²SCAN", "program": "our DFT code", "values": {"formation energy": -0.139, "cohesive energy": 3.26}, "magnetic_order": "antiferromagnetic", "vCPU_hours": 2.0, "longest_run": "Our DFT code, r²SCAN single point with band energies (34 atoms, 128 k-points, bands at 32 k-points, spin-polarised): 65 s on 16 vCPUs (AMD EPYC)"}, {"method": "r²SCAN+D3", "program": "our DFT code", "values": {"formation energy": -0.174}, "magnetic_order": "antiferromagnetic", "vCPU_hours": 2.2, "longest_run": "Our DFT code, r²SCAN+D3 relaxation (17 atoms, 5×5×5 k-mesh, spin-polarised, 5 steps): 60 s on 16 vCPUs (Intel Xeon)"}, {"method": "r²SCAN+D4", "program": "our DFT code", "values": {"formation energy": -0.16}, "magnetic_order": "antiferromagnetic", "vCPU_hours": 2.0, "longest_run": "Our DFT code, r²SCAN+D4 single point with band energies (34 atoms, 128 k-points, bands at 32 k-points, spin-polarised): 61 s on 16 vCPUs (AMD EPYC)"}, {"method": "r²SCAN+rVV10", "program": "our DFT code", "values": {"formation energy": -0.163, "cohesive energy": 3.54}, "magnetic_order": "antiferromagnetic", "vCPU_hours": 2.1, "longest_run": "Our DFT code, r²SCAN+rVV10 single point with band energies (34 atoms, 128 k-points, bands at 32 k-points, spin-polarised): 51 s on 16 vCPUs (AMD EPYC)"}, {"method": "r²SCAN+rVV10, corrected for spin–orbit coupling", "program": "our DFT code", "structure_from": "r²SCAN+rVV10", "spin_orbit_shift_from": {"formation energy": "r²SCAN+rVV10+SOC in our DFT code"}, "values": {"formation energy": -0.16}, "vCPU_hours": 12, "longest_run": "Our DFT code, r²SCAN+rVV10+SOC single point with density of states (34 atoms, 32 k-points, 256-point k-mesh for the density of states): 46 min on 16 vCPUs (AMD EPYC)"}, {"method": "r²SCAN, corrected for spin–orbit coupling", "program": "our DFT code", "structure_from": "r²SCAN", "spin_orbit_shift_from": {"formation energy": "r²SCAN+SOC in our DFT code"}, "values": {"formation energy": -0.136}, "vCPU_hours": 13, "longest_run": "Our DFT code, r²SCAN+SOC single point with density of states (34 atoms, 32 k-points, 256-point k-mesh for the density of states): 48 min on 16 vCPUs (AMD EPYC)"}], "hybrid functionals": [{"method": "HSE06", "program": "our DFT code", "values": {"formation energy": -0.083}, "magnetic_order": "antiferromagnetic, undecided", "vCPU_hours": 47, "longest_run": "Our DFT code, HSE06 relaxation (34 atoms, 2×2×2 k-mesh, spin-polarised, 5 steps): 56 min on 32 vCPUs (Intel Xeon)"}, {"method": "HSE06+D3", "program": "our DFT code", "values": {"formation energy": -0.169}, "magnetic_order": "antiferromagnetic", "vCPU_hours": 35, "longest_run": "Our DFT code, HSE06+D3 relaxation (34 atoms, 2×2×2 k-mesh, spin-polarised, 6 steps): 26 min on 32 vCPUs (AMD EPYC)"}, {"method": "HSEsol", "program": "our DFT code", "values": {"formation energy": -0.117}, "magnetic_order": "antiferromagnetic", "vCPU_hours": 48, "longest_run": "Our DFT code, HSEsol relaxation (34 atoms, 2×2×2 k-mesh, spin-polarised, 6 steps): 42 min on 32 vCPUs (Intel Xeon)"}, {"method": "PBE0", "program": "our DFT code", "values": {"formation energy": -0.089}, "magnetic_order": "antiferromagnetic", "vCPU_hours": 66, "longest_run": "Our DFT code, PBE0 relaxation (34 atoms, 2×2×2 k-mesh, spin-polarised, 5 steps): 52 min on 32 vCPUs (Intel Xeon)"}, {"method": "r²SCAN0", "program": "our DFT code", "values": {"formation energy": -0.06}, "magnetic_order": "antiferromagnetic, undecided", "vCPU_hours": 52, "longest_run": "Our DFT code, r²SCAN0 relaxation (34 atoms, 2×2×2 k-mesh, spin-polarised, 6 steps): 38 min on 32 vCPUs (AMD EPYC)"}, {"method": "r²SCANh", "program": "our DFT code", "values": {"formation energy": -0.083}, "magnetic_order": "ferrimagnetic", "vCPU_hours": 45, "longest_run": "Our DFT code, r²SCANh relaxation (34 atoms, 2×2×2 k-mesh, spin-polarised, 6 steps): 34 min on 32 vCPUs (AMD EPYC)", "notes_on_the_results": {"notes": ["Its ground state is ferrimagnetic by opposed spins, unequal in size or number, on sites that are all alike in the starting structure."]}}, {"method": "HSE06, corrected for spin–orbit coupling", "program": "our DFT code", "structure_from": "HSE06", "spin_orbit_shift_from": {"formation energy": "r²SCAN+SOC in our DFT code"}, "values": {"formation energy": -0.081}, "vCPU_hours": 10, "longest_run": "Our DFT code, r²SCAN+SOC single point with density of states (34 atoms, 32 k-points, 256-point k-mesh for the density of states): 38 min on 16 vCPUs (AMD EPYC)"}]}, "without_a_value": [{"methods": ["r²SCAN in VASP"], "why": "It gave no result. The electrons did not reach self-consistency."}, {"methods": ["PBE+U in our DFT code"], "why": "It ran, and gave no value of this that we count."}, {"methods": ["B3LYP in our DFT code"], "why": "It ran, and gave no value of this that we count. Its report says: Elemental Sb couldn't be calculated in B3LYP, so there is no formation energy."}, {"methods": ["SCAN in VASP"], "why": "Our set-up doesn't run it."}, {"methods": ["OFR2 in VASP"], "why": "Our set-up doesn't run it."}]}